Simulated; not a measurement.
{"formula": "URh2B2C", "space_group": "I4/mmm", "property": "plasma frequency and Fermi velocity", "method": {"name": "r²SCAN", "program": "The DFT code and BoltzTraP2 26.3.1", "known_error": "In our tests on 28 metals, its plasma frequencies missed the measured ones by 13% in the median and were mostly too high, most of all in the magnets Fe and FeSn, at 1.7 and 2.6 times the measured."}, "notes": ["BoltzTraP2 interpolated the bands from 1018 irreducible k-points. The sums over the Fermi surface are at 300 K, without spin–orbit coupling, averaged over magnetic domains. The plasma frequency is Drude's, unscreened. All electrons are taken to have one mean free path λ, which isn't calculated. Correlations that make electrons heavier are left out.", "In reality an actinide's 5f bands are much changed by spin–orbit coupling and by correlation, which are left out, so these figures are only a rough guide wherever those bands reach the Fermi level.", "These are the figures of the magnetic order that is given, and can change much with that order.", "The remaining notes are on the crystal's structure and ground state.", "A partly filled 5f shell has several states in r²SCAN, and a calculation can end in one that is up to 0.1 eV per atom above the lowest, with another gap and another ranking of the magnetic orders. In our tests, r²SCAN's volumes for metals with moments on uranium ran from 4% too small to 7% too large.", "DFT can miss strong correlation in the 5f bands of uranium, so the real states at the Fermi level may be quite different.", "r²SCAN can give a metal moments that are too large, or that the real one lacks, and can choose the wrong order."], "caution": "The crystal's structure or ground state is in some doubt; see the notes after the results.", "values": {"plasma_frequency_eV": 2.99, "rms_fermi_velocity_1e5_m_per_s": 4.05, "resistivity_times_mean_free_path_1e-16_ohm_m2": 23.8, "lowest_plasma_frequency_eV": 2.88, "highest_plasma_frequency_eV": 3.2, "resistivity_times_mean_free_path_along_best_axis_1e-16_ohm_m2": 22.8, "resistivity_times_mean_free_path_along_worst_axis_1e-16_ohm_m2": 24.3}, "structure": {"cell": {"a": 3.806, "c": 10.205}, "sites": [["U", "2a", 0, 0, 0], ["Rh", "4d", 0, 0.5, 0.25], ["B", "4e", 0, 0, 0.3523], ["C", "2b", 0, 0, 0.5]], "relaxed_in": "r²SCAN", "starting_structure": "a calculated one from the Materials Project"}, "ground_state": {"method": "r²SCAN", "program": "dft", "energy_above_hull_meV_per_atom": 0, "magnetic_order": "antiferromagnetic", "kind_of_order_is_decided_in_this_method": false}, "notes_on_the_results": {"notes": ["The plasma frequency is 2.88 eV in the ab plane and 3.20 along c, with a root mean square of 2.99.", "The resistivity times λ is 24.3 × 10⁻¹⁶ Ω m² in the ab plane and 22.8 along c, with a harmonic mean of 23.8.", "The remaining notes are on the crystal's structure and ground state.", "The ground state's moments on uranium are the spins alone, without the orbital moments that spin–orbit coupling brings. The real moments on uranium, and their order, may be quite different, and in many such metals they vanish.", "The magnetic order is undecided, since the lowest states are too close to rank with confidence.", "In its magnetic order, a distortion strains the crystal by up to 0.9% and shifts atoms by up to 0.01 Å, which is averaged out in the structure that is given."]}, "run_times": {"this_property": ["r²SCAN single point with band energies, 6 runs (12 atoms, 588 k-points, spin-polarised): from 66 s (bands at 148 k-points) to 85 s (bands at 509 k-points) on 16 vCPUs (AMD EPYC), summing to 7.7 min.", "BoltzTraP2, band interpolation and Boltzmann transport, 3 runs (12 atoms): from 5 s (12 bands, 148 irreducible k-points) to 10 s (14 bands, 1,018 irreducible k-points) on 4 vCPUs (AMD EPYC), summing to 22 s.", "Together these used 2.1 vCPU-hours."]}}